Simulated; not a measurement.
{"formula": "Au5In4Ga", "space_group": "P1", "property": "electric field gradients and quadrupole couplings", "method": {"name": "r²SCAN", "program": "dft", "known_error": "These runs use's own PAW data, which differ from the ground state's."}, "notes": ["The gradients are for atoms at rest. Vzz is the tensor's principal value of largest size. A coupling is the size of eQVzz/h, for the isotope's tabulated quadrupole moment Q (Stone, IAEA, INDC(NDS)-0833, 2021). A site's number counts its element's sites in the structure's order.", "Spin–orbit coupling is left out, which can move the gradients at and beside Au and In. In our tests it moved some heavy elements' by next to nothing, and Bi's in Bi₂Se₃ by over half."], "caution": "Some of these results are doubtful; see the notes after them.", "values": {"sites": {"Au1": {"Vzz_1e21_V_per_m2": 10.9, "asymmetry": 0.96, "Vzz_axis": "at 74° to its shortest bond (to In)", "isotope": "197Au", "quadrupole_coupling_size_MHz": 145, "highest_NQR_line_MHz": 82.8}, "Au2": {"Vzz_1e21_V_per_m2": -9.78, "asymmetry": 0.19, "Vzz_axis": "at 22° to its shortest bond (to Ga)", "isotope": "197Au", "quadrupole_coupling_size_MHz": 129, "highest_NQR_line_MHz": 65.0}, "Au3": {"Vzz_1e21_V_per_m2": -14.5, "asymmetry": 0.64, "Vzz_axis": "at 47° to its shortest bond (to Ga)", "isotope": "197Au", "quadrupole_coupling_size_MHz": 192, "highest_NQR_line_MHz": 102}, "Au4": {"Vzz_1e21_V_per_m2": -2.64, "asymmetry": 0.47, "Vzz_axis": "at 24° to its shortest bond (to Ga)", "isotope": "197Au", "quadrupole_coupling_size_MHz": 34.9, "highest_NQR_line_MHz": 18.1}, "Au5": {"Vzz_1e21_V_per_m2": -6.55, "asymmetry": 0.43, "Vzz_axis": "towards a neighbouring In", "isotope": "197Au", "quadrupole_coupling_size_MHz": 86.6, "highest_NQR_line_MHz": 44.6}, "In1": {"Vzz_1e21_V_per_m2": -6.69, "asymmetry": 0.59, "isotope": "115In", "quadrupole_coupling_size_MHz": 125, "highest_NQR_line_MHz": 20.2}, "In2": {"Vzz_1e21_V_per_m2": -5.89, "asymmetry": 0.42, "isotope": "115In", "quadrupole_coupling_size_MHz": 110, "highest_NQR_line_MHz": 18.0}, "In3": {"Vzz_1e21_V_per_m2": -8.86, "asymmetry": 0.49, "isotope": "115In", "quadrupole_coupling_size_MHz": 165, "highest_NQR_line_MHz": 27.0}, "In4": {"Vzz_1e21_V_per_m2": -11.0, "asymmetry": 0.81, "isotope": "115In", "quadrupole_coupling_size_MHz": 205, "highest_NQR_line_MHz": 32.2}, "Ga": {"Vzz_1e21_V_per_m2": 6.16, "asymmetry": 0.39, "isotope": "69Ga", "quadrupole_coupling_size_MHz": 25.5, "highest_NQR_line_MHz": 13.1}}}, "structure": {"cell": {"a": 5.457, "b": 6.419, "c": 6.515, "alpha": 89.04, "beta": 102.21, "gamma": 110.7}, "sites": [["Au", "1a", 0, 0, 0], ["Au", "1a", 0.132, 0.8501, 0.623], ["Au", "1a", 0.5294, 0.6726, 0.1716], ["Au", "1a", 0.6773, 0.527, 0.8107], ["Au", "1a", 0.875, 0.1626, 0.3829], ["In", "1a", 0.0256, 0.6061, 0.2384], ["In", "1a", 0.1184, 0.4081, 0.7836], ["In", "1a", 0.4249, 0.2709, 0.4122], ["In", "1a", 0.5301, 0.0968, 0.9722], ["Ga", "1a", 0.5813, 0.824, 0.561]], "relaxed_in": "r²SCAN", "starting_structure": "a calculated one from the Alexandria database"}, "ground_state": {"method": "r²SCAN", "program": "dft", "energy_above_hull_meV_per_atom": 55, "magnetic_order": "none"}, "notes_on_the_results": {"notes": ["At Au4, a coarser mesh of k-points changes the gradient by 6%.", "By Löwdin's projections in the DFT code, Au1's d orbitals hold 9.69 electrons, and dxy + dx²−y² − (dxz + dyz)/2 − dz² is 0.00, with z along the axis of Vzz; Au2's d orbitals hold 9.65 electrons, and dxy + dx²−y² − (dxz + dyz)/2 − dz² is +0.04, with z along the axis of Vzz; Au3's d orbitals hold 9.66 electrons, and dxy + dx²−y² − (dxz + dyz)/2 − dz² is +0.04, with z along the axis of Vzz. These counts move charge from anions to cations, so they compare only between sites with like neighbours, and to about 0.03 electron. A positive imbalance makes Vzz more positive, but uneven p orbitals, which aren't counted, often outweigh it.", "The gradient at Au1, Au2, Au3, Au4 and Au5 is less sure than the known error says. Those of linear gold(I) were 11 to 38% too small, and those of square-planar gold(III) up to 1.9 mm/s off, most of all where the measured one is near zero.", "At In1, In2, In3, In4 and Ga, a coarser mesh of k-points may change the gradient by up to a quarter, or by 0.04 × 10²¹ V/m² where it is small.", "Where the asymmetry is near 1, Vzz's sign and axis say little."]}, "run_times": {"this_property": ["r²SCAN single point with electric field gradients (10 atoms, 2,112 k-points): 72 s on 16 vCPUs (AMD EPYC).", "r²SCAN single point with electric field gradients on a coarser k-mesh as a check (10 atoms, 1,040 k-points): 1.8 min on 16 vCPUs (Intel Xeon).", "r²SCAN single point (10 atoms, 480 k-points): 54 s on 16 vCPUs (AMD EPYC).", "Together these used 62 vCPU-minutes."]}}